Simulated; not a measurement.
{"formula": "Zr3GaC2", "space_group": "P6_3/mmc", "property": "Raman spectrum", "method": {"name": "harmonic modes at Γ, from force constants by perturbation theory in r²SCAN", "program": "The DFT code, with our own scripts for the modes and their symmetries", "known_error": "In our tests on 8 metals, half of 23 measured Raman lines were met within 2.1%, but three were 13 to 15% off."}, "notes": ["Only a few kinds of bond are examined in naming a mode's motion, so it may also stretch others.", "The lines' areas aren't calculated.", "The k-points can move a metal's low modes far: in our tests a denser mesh raised one by half in one metal, and made a large imaginary one real in another."], "caution": "Some of these results are doubtful; see the notes after them.", "structure": {"cell": {"a": 3.345, "c": 19.485}, "sites": [["Zr", "2a", 0, 0, 0], ["Zr", "4f", "1/3", "2/3", 0.1333], ["Ga", "2b", 0, 0, 0.25], ["C", "4f", "1/3", "2/3", 0.5726]], "relaxed_in": "r²SCAN", "starting_structure": "a calculated one, made by putting other elements into a structure from the Materials Project or the Crystallography Open Database and relaxing it with the learned potential PET-OMat"}, "values": {"lines_allowed_by_symmetry": 7, "strongest_line_cm-1": null, "strongest_line_percent_of_area": null, "strongest_line_efficiency_1e-9_per_cm_per_sr": null, "total_efficiency_1e-9_per_cm_per_sr": null, "lines": [{"frequency_cm-1": 82, "symmetry": "E2g", "kinetic_energy_and_motion": "Ga 76%, Zr 22%"}, {"frequency_cm-1": 127, "symmetry": "E1g", "kinetic_energy_and_motion": "Zr 96%"}, {"frequency_cm-1": 134, "symmetry": "E2g", "kinetic_energy_and_motion": "Zr 74%, Ga 24%"}, {"frequency_cm-1": 192, "symmetry": "A1g", "kinetic_energy_and_motion": "Zr 97%"}, {"frequency_cm-1": 546, "symmetry": "E2g", "kinetic_energy_and_motion": "C 96%; stretches Zr–C"}, {"frequency_cm-1": 548, "symmetry": "E1g", "kinetic_energy_and_motion": "C 96%; stretches Zr–C"}, {"frequency_cm-1": 594, "symmetry": "A1g", "kinetic_energy_and_motion": "C 97%; stretches Zr–C"}], "optical_modes_by_where_symmetry_allows_them": {"Raman": "2A1g + 2E1g + 3E2g", "infrared": "3A2u + 3E1u", "neither Raman nor infrared": "3B1g + 3B2u + 3E2u"}}, "ground_state": {"method": "r²SCAN", "program": "dft", "energy_above_hull_meV_per_atom": 0, "magnetic_order": "none"}, "notes_on_the_results": {"notes": ["In r²SCAN the crystal has no gap, so any laser would be in resonance.", "Its harmonic spectrum, by frozen waves, leaves it unsettled whether any mode is imaginary. The lowest came out at 6i cm⁻¹ at M."]}, "run_times": {"this_property": ["r²SCAN DFPT Γ-point phonons with their ground state (12 atoms, 675 k-points): 14 min on 16 vCPUs (Intel Xeon)."]}}